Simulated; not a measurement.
{"formula": "Ra2SrNpO6", "space_group": "P2_1/c", "property": "magnetic ground state among collinear orders", "method": {"name": "r²SCAN+U (U = 1 eV on Np)", "program": "dft", "known_error": "Our tests don't give its error for the magnetic order of a compound of Np or Pu, and it can choose the wrong order, or give one to a crystal that really has none."}, "notes": ["The moments are spins alone, and a site's is that within a sphere whose radius is about 0.4 of its atom's shortest bond.", "A label such as O1 counts that element's sites, in the structure's order.", "The values with spin–orbit coupling rest on a further run, with no atom moved and the spins started along c. All the others leave it out. A small change in an actinide's spin doesn't show that the coupling matters little.", "Nearly all the compounds of Ra from which the hull is built are copies of like elements' compounds, so a missing competing phase is likelier than usual.", "The moments on neptunium are the spins alone, without the orbital moment, which opposes the spin and is usually as large or larger. The real moments on neptunium, and their order, may be quite different, or they may vanish.", "With spin–orbit coupling a gap in r²SCAN+U is usually too narrow, so it needn't be nearer the real one than the gap without."], "caution": "Some of these results are doubtful; see the notes after them.", "structure": {"cell": {"a": 6.357, "b": 6.296, "c": 10.907, "beta": 125.26}, "sites": [["Ra", "4e", 0.2559, 0.0144, 0.7508], ["Sr", "2a", 0, 0, 0], ["Np", "2d", 0.5, 0, 0.5], ["O", "4e", 0.2043, 0.0107, 0.2729], ["O", "4e", 0.2912, 0.7117, 0.036], ["O", "4e", 0.3311, 0.2506, 0.0388]], "relaxed_in": "r²SCAN+U (U = 1 eV on Np)", "starting_structure": "a guess, made by putting other elements into another crystal's structure, with its cell estimated from like compounds, by learned potentials and a fit to DFT's volumes"}, "values": {"magnetic_order": "antiferromagnetic", "kind_of_order_is_decided_in_this_method": true, "net_moment_μB_per_formula_unit": 0.0, "site_moments_μB": {"Np": [1.06, -1.06], "O1": [0.05, -0.05], "O2": [0.05, -0.05], "O3": [0.05, -0.05]}, "with_spin_orbit": {"sizes_of_spin_moments_μB": {"Np": 0.98}}, "without_it_on_the_same_k_points": {"sizes_of_spin_moments_μB": {"Np": 1.06}}, "list_of_orders": [{"order": "the ground state's order (spins opposed in none of the Np–Np pairs at 6.30 Å, all at 6.33 Å and all at 6.36 Å)", "energy_meV_per_magnetic_atom": -0.5}, {"order": "spins opposed in 2/3 of the Np–Np pairs at 6.30 Å, none at 6.33 Å and all at 6.36 Å", "energy_meV_per_magnetic_atom": -0.5}, {"order": "spins opposed in 2/3 of the Np–Np pairs at 6.30 Å, half at 6.33 Å and none at 6.36 Å", "energy_meV_per_magnetic_atom": -0.4}, {"order": "spins opposed in 1/3 of the Np–Np pairs at 6.30 Å, half at 6.33 Å and all at 6.36 Å", "energy_meV_per_magnetic_atom": -0.4}, {"order": "parallel spins", "energy_meV_per_magnetic_atom": 0}]}, "ground_state": {"method": "r²SCAN+U", "program": "dft", "energy_above_hull_meV_per_atom": 0}, "notes_on_the_results": {"notes": ["By their coarse meshes of k-points, the list's energies can be several meV off.", "The lowest orders that were compared lie within 1 meV per magnetic atom of each other, so in this method the crystal would order only below about 10 K, if at all, unless other pairs of spins couple more strongly.", "Spins are parallel out to 6.30 Å, and opposed in all of the Np–Np pairs at 6.33 Å and in all at 6.36 Å. The spins form alternating (100) layers, 5.2 Å apart. With its spins parallel, the net moment is 1.00 μB per formula unit, which counts the spin outside the spheres too.", "This is the lowest state found from nine collinear starts. The list's distances and energies, per Np, are from rougher runs with fewer k-points, on the structure relaxed from parallel spins. With the full k-points, and relaxed only where that promised a gain, this state lies 0.6 meV per Np below parallel spins. Relaxing this order promised next to no gain, so its structure is the one to which the parallel start relaxed. The list leaves out further states, from −0.1 up.", "The electrons with a U may settle in several states, and this is the lowest that a search found in this cell.", "The ground state's band edges weren't searched for again with spin–orbit coupling, so its gap with that may be too wide."]}}